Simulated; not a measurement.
{"material": "amorphous Nb₃₁Hf₃₀La₂₆Y₁₃ oxide", "family": "amorphous high-κ oxides", "design": {"base": "La", "second": "Nb", "second_percent": 31, "third": "Y", "third_percent": 13, "fourth": "Hf", "fourth_percent": 30, "nitrogen": 0}, "nominal_atomic_percent": {"Hf": 10.14, "La": 8.78, "Nb": 10.47, "O": 66.22, "Y": 4.39}, "method": "One cell of this glass, which learned potentials quenched from the melt and DFT then relaxed. One cell's values scatter about the glass's. Springs kept the hot anions from pairing. So fast a quench leaves more disorder than a real glass has, and the composition may really crystallise or unmix. VASP then calculated the cells in r²SCAN+rVV10 at one k-point, without spin. A cell counts as relaxed if no force is over 0.15 eV/Å. A learned potential proposes how the ions follow a strain or a field, and directions in which it slides are pinned. That can leave one cell's modulus a fifth too high. The moduli are Voigt's averages, an upper bound. Neighbours are counted within 1.32 times the cation's usual distance to its three nearest anions, and their means are over the cations. The mean bond length averages each kind of bond's median. The formation energy is from the elements' crystals and molecules, whose runs had their own cutoff and k-meshes, with no correction. The electrons' responses are plain r²SCAN's. The spectrum is of independent electrons on a finer mesh, with the empty bands raised by HSE06's shift. Tauc's line is fitted where α is 30,000 to 200,000 per cm, and no gap is given where it ends well below the cells' lowest transitions. The index is at 633 nm, from ε∞ in a finite field, with that spectrum's dispersion.", "check_against_measurements": {"summary": "Against measurements on dense films and bulk glasses of oxides and oxynitrides, this method's mean error, and its root-mean-square error in a change, were: density 1% low and 5% (45 cases); Young's modulus 18% low and 21% (29 cases); index 1% high and 3% (34 cases); dielectric constant κ 3% low and 37% (76 cases); Tauc gap 13% low and 23% (31 cases, and 1 with no value). Over amorphous materials of all sorts, they were 1% high and 2% for 50 bond lengths, and 1% high and 13% for 53 coordination numbers. No formation energy or thermal conductivity was compared.", "properties": {"density": {"bar": "met", "least_change_taken_as_resolved": "12%"}, "Young's modulus": {"bar": "missed, with an error in a change of 21% (23% among films), against a bar of 11% and 64% for predicting no change", "least_change_taken_as_resolved": "26%"}, "refractive index": {"bar": "missed, with an error in a change of 4.1% among films, against a bar of 3.5% and 19% for predicting no change", "least_change_taken_as_resolved": "7%"}, "dielectric constant κ": {"bar": "missed, with an error in a change of 37% (45% among films), against a bar of 15% and 90% for predicting no change", "least_change_taken_as_resolved": "57%"}, "Tauc gap": {"bar": "missed, with an error in a change of 23%, against a bar of 9% and 39% for predicting no change", "least_change_taken_as_resolved": "26%"}, "mean bond length": {"bar": "missed, with an error in a change of 2.7% among films, against a bar of 2% and 22% for predicting no change", "least_change_taken_as_resolved": "4%"}, "mean coordination number": {"bar": "missed, with an error in a change of 13% (15% among films), against a bar of 10% and 69% for predicting no change", "least_change_taken_as_resolved": "17%"}}}, "atoms_in_the_cell": {"Hf": 10, "La": 9, "Nb": 11, "O": 67, "Y": 4}, "density_g_per_cm3": 6.529, "youngs_modulus_gpa": 95.291, "mean_coordination": 6.588, "mean_bond_length_angstrom": 2.222, "formation_energy_ev_per_atom": -3.482, "static_dielectric_constant": 22.507, "refractive_index": 2.098, "tauc_gap_ev": 4.692, "bulk_modulus_gpa": 84.479, "shear_modulus_gpa": 36.315, "electronic_dielectric_constant": 4.246, "hse06_gap_between_levels_at_gamma_ev": 4.349, "failures": [], "structure_from_the_learned_potential": {"cubic_cell_side_angstrom": 11.27, "positions_angstrom": {"Hf": [[7.373, 2.025, 2.009], [0.685, 9.591, 9.023], [0.307, 3.283, 9.831], [2.177, 0.793, 0.021], [3.611, 3.364, 9.645], [8.463, 7.161, 2.382], [2.514, 6.31, 10.468], [9.635, 4.286, 0.882], [5.635, 1.091, 10.879], [6.872, 4.829, 4.038]], "La": [[4.909, 6.604, 7.415], [4.136, 2.75, 2.443], [1.09, 5.997, 7.476], [6.244, 9.933, 2.267], [1.197, 1.46, 6.85], [9.721, 0.55, 0.078], [4.952, 10.7, 6.62], [6.403, 5.697, 0.03], [7.701, 2.832, 8.82]], "Nb": [[10.587, 9.322, 2.316], [10.041, 3.928, 5.962], [2.529, 8.433, 5.278], [9.324, 10.794, 7.432], [4.721, 3.062, 6.429], [3.579, 5.367, 4.244], [2.809, 8.397, 1.688], [7.924, 8.62, 5.154], [2.694, 0.031, 3.878], [4.045, 9.552, 10.093], [8.246, 6.273, 8.186]], "O": [[9.323, 2.403, 1.736], [0.64, 10.894, 10.47], [4.11, 5.023, 10.724], [0.592, 2.063, 0.379], [0.786, 8.712, 1.455], [4.995, 5.315, 2.984], [10.993, 4.147, 2.444], [6.366, 2.338, 6.642], [9.68, 2.715, 10.279], [7.446, 10.442, 7.575], [5.731, 10.137, 11.113], [5.484, 5.054, 5.554], [2.337, 0.991, 2.15], [3.088, 6.893, 8.659], [7.848, 5.101, 2.13], [2.074, 9.515, 3.468], [4.064, 4.206, 7.77], [0.12, 10.736, 7.431], [1.948, 2.042, 9.377], [8.013, 7.557, 9.661], [0.809, 7.709, 9.838], [9.47, 8.922, 0.865], [10.036, 6.327, 1.422], [6.446, 9.625, 5.036], [5.385, 2.447, 9.341], [7.956, 0.157, 1.654], [2.473, 7.126, 3.715], [5.511, 0.976, 1.648], [8.737, 4.496, 7.439], [6.975, 7.653, 1.233], [3.763, 3.395, 4.786], [3.686, 1.536, 6.843], [3.659, 2.329, 0.172], [6.602, 5.417, 8.777], [10.723, 2.403, 5.171], [1.636, 1.391, 4.556], [2.321, 4.531, 3.187], [10.47, 7.825, 3.503], [7.467, 0.635, 10.07], [8.556, 5.222, 10.641], [3.914, 0.238, 10.06], [11.192, 4.915, 10.933], [1.894, 4.645, 9.427], [6.36, 2.943, 3.465], [7.593, 7.396, 6.793], [2.125, 6.614, 1.197], [1.209, 8.182, 6.491], [5.296, 9.08, 8.721], [9.355, 9.658, 5.824], [10.791, 11.191, 2.441], [11.147, 5.299, 5.427], [8.324, 9.091, 3.306], [4.389, 8.547, 2.56], [0.046, 3.522, 7.707], [3.808, 7.902, 11.135], [9.634, 9.947, 9.167], [2.974, 6.175, 5.919], [4.233, 8.481, 6.024], [2.637, 9.733, 8.81], [4.47, 0.359, 4.09], [2.906, 10.077, 0.626], [2.637, 10.432, 5.705], [10.115, 6.556, 8.376], [9.31, 1.328, 7.495], [7.618, 6.83, 4.23], [8.562, 4.137, 4.834], [6.728, 2.905, 0.367]], "Y": [[0.567, 6.044, 2.859], [0.155, 2.102, 2.894], [7.318, 9.627, 9.628], [10.083, 7.05, 10.603]]}}, "structure_relaxed_by_dft": {"cubic_cell_side_angstrom": 11.173, "positions_angstrom": {"Hf": [[7.284, 2.025, 1.952], [0.69, 9.451, 8.847], [0.313, 3.264, 9.732], [2.148, 0.702, 0.022], [3.569, 3.307, 9.504], [8.226, 7.013, 2.301], [2.427, 6.209, 10.488], [9.555, 4.271, 0.84], [5.515, 1.017, 10.771], [6.779, 4.773, 3.997]], "La": [[4.923, 6.61, 7.348], [4.086, 2.967, 2.209], [1.16, 5.941, 7.432], [6.079, 9.898, 2.327], [1.239, 1.419, 6.794], [9.664, 0.52, 0.048], [5.151, 10.718, 6.487], [6.285, 5.632, 11.098], [7.615, 2.746, 8.744]], "Nb": [[10.186, 9.324, 2.414], [10.006, 3.899, 5.887], [2.538, 8.48, 5.344], [9.256, 10.709, 7.343], [4.718, 3.057, 6.326], [3.515, 5.375, 4.214], [2.704, 8.291, 1.817], [8.116, 8.405, 4.997], [2.793, 0.151, 3.896], [4.0, 9.298, 9.987], [8.26, 6.148, 8.1]], "O": [[9.242, 2.401, 1.704], [0.642, 10.798, 10.284], [3.992, 4.839, 10.813], [0.608, 2.057, 0.381], [0.581, 8.385, 2.212], [4.898, 5.284, 2.915], [10.866, 4.186, 2.416], [6.335, 2.229, 6.489], [9.595, 2.743, 10.195], [7.379, 10.379, 7.562], [5.618, 10.021, 11.044], [5.425, 5.002, 5.507], [2.405, 1.012, 2.142], [3.188, 6.821, 8.727], [7.711, 4.998, 2.029], [2.274, 9.538, 3.513], [4.03, 4.195, 7.678], [0.124, 10.671, 7.331], [1.929, 2.006, 9.249], [7.967, 7.484, 9.469], [0.85, 7.616, 9.796], [9.598, 9.088, 0.665], [9.899, 6.358, 1.417], [6.645, 9.471, 4.951], [5.302, 2.307, 9.164], [7.875, 0.156, 1.629], [2.397, 7.14, 3.784], [5.425, 0.994, 1.636], [8.704, 4.372, 7.369], [6.959, 7.626, 0.971], [3.722, 3.387, 4.697], [3.681, 1.546, 6.749], [3.637, 2.215, 0.085], [6.551, 5.322, 8.641], [10.556, 2.359, 5.062], [1.655, 1.482, 4.52], [2.228, 4.549, 3.202], [9.818, 7.644, 3.8], [7.412, 0.616, 10.021], [8.505, 5.211, 10.471], [3.809, 0.105, 10.003], [11.155, 4.918, 10.841], [1.895, 4.593, 9.315], [6.264, 2.907, 3.423], [7.772, 7.247, 6.618], [1.988, 6.556, 1.273], [1.223, 8.216, 6.608], [5.317, 8.888, 8.688], [9.34, 9.704, 5.676], [10.696, 11.102, 2.432], [11.156, 5.258, 5.348], [8.201, 9.078, 3.003], [4.372, 8.298, 2.511], [0.083, 3.514, 7.6], [3.764, 7.743, 11.126], [9.589, 9.774, 9.036], [2.995, 6.222, 5.921], [4.287, 8.52, 5.945], [2.64, 9.577, 8.697], [4.613, 0.265, 4.135], [2.668, 9.874, 0.681], [2.596, 10.462, 5.736], [10.118, 6.439, 8.301], [9.253, 1.342, 7.465], [7.229, 6.802, 4.053], [8.528, 4.273, 4.769], [6.579, 2.921, 0.322]], "Y": [[0.397, 6.114, 3.036], [0.189, 2.15, 2.842], [7.289, 9.513, 9.641], [10.0, 7.053, 10.508]]}}, "run_times": ["melt and quench on the learned potential PET-MAD-S 1.6 (with VASP's single points, to correct its pressure), 6 runs (100 to 103 atoms): 6,245 to 8,738 s each on 4 vCPUs (AMD EPYC, Intel Xeon).", "r²SCAN+rVV10 relaxation in VASP, 6 runs (100 to 103 atoms): 887 to 2,274 s each on 16 vCPUs (AMD EPYC, Intel Xeon).", "r²SCAN response to a field in VASP, 4 runs (100 to 103 atoms): 2,128 to 4,144 s each on 16 vCPUs (AMD EPYC, Intel Xeon).", "r²SCAN+rVV10 force constants in VASP, 4 runs (100 to 103 atoms): 639 to 1,722 s each on 16 vCPUs (AMD EPYC).", "r²SCAN+rVV10 elastic constants in VASP, 6 runs (100 to 103 atoms): 1,444 to 3,442 s each on 16 vCPUs (AMD EPYC, Intel Xeon).", "HSE06 levels in VASP, 4 runs (100 to 103 atoms): 380 to 704 s each on 16 vCPUs (AMD EPYC).", "r²SCAN optical spectrum in VASP, 4 runs (100 to 103 atoms): 746 to 1,537 s each on 16 vCPUs (AMD EPYC, Intel Xeon)."]}